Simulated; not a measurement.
{"formula": "La6YAl", "space_group": "P4/mmm", "property": "optical response and colour of a metal", "method": {"name": "r²SCAN", "program": "dft", "known_error": "In our tests on 21 metals, its reflectance near 633 nm missed the measured one by 4 percentage points in the median, but by 19 to 28 in copper, TiN and AuAl₂, and in an earlier test by 38 in VN."}, "notes": ["The spectrum is that of independent particles, without local fields or spin–orbit coupling. The free electrons' damping isn't calculated, but taken as 0.1 eV. The transitions between bands are smeared by 0.1 eV, and their lifetimes, which would smooth peaks and dips, are left out.", "A reflectance is a flat surface's at normal incidence, and the colour is that of its mirror reflection in daylight. They and ε are means over polarisations. The film is free-standing and has that mean ε, and the sunlight is AM1.5G. The sphere is far smaller than the wavelength, and a value for a range is a mean over photon energy.", "r²SCAN misplaces the f levels of La, so the transitions from or to them are unreliable.", "The lowest plasmon is taken as the first energy at which ε₁ rises through zero with an ε₂ under 2, or under 5 if that zero is sharp. The strongest peak of energy loss can lie far higher. Over 8 eV ε₁ often grazes zero, so the plasmon can be many eV wide, and another zero could have counted. Its energy hasn't been tested against measurement."], "structure": {"cell": {"a": 5.065, "c": 10.508}, "sites": [["La", "1a", 0, 0, 0], ["La", "1b", 0, 0, 0.5], ["La", "4i", 0, 0.5, 0.2635], ["Y", "1c", 0.5, 0.5, 0], ["Al", "1d", 0.5, 0.5, 0.5]], "relaxed_in": "r²SCAN", "starting_structure": "a calculated one from the Alexandria database"}, "values": {"unscreened_plasma_energy_of_free_electrons_eV": 3.3, "polarisation_of_plasmon_and_onset": "none, as they are those of the mean ε", "lowest_plasmon_eV": 9.84, "interband_onset_eV": null, "reflectance_percent": {"450 nm": 70, "550 nm": 71, "633 nm": 70, "650 nm": 70}, "permittivity_at_633_nm": {"ε1": -15, "ε2": 23}, "interband_ε2": {"0.5 eV": 112, "0.75 eV": 75, "1 eV": 56, "1.25 eV": 46, "1.5 eV": 37, "2 eV": 22, "3 eV": 8.3, "5 eV": 4.2}, "plasmonic_quality_−ε1/ε2_at_633_nm": 0.65, "colour_CIELAB": {"L*": 87, "a*": -1, "b*": 1, "C*": 2}, "sunlight_absorbed_by_an_opaque_piece_percent": 29, "daylight_through_a_10_nm_film_percent": 21, "width_of_hyperbolic_range_eV": 0.0, "absorption_of_a_small_sphere_in_water_um2_per_um3": {"400 to 700 nm": 16, "700 to 1350 nm": 3.2}, "mean_interband_ε2_from_800_to_2500_nm": 62}, "ground_state": {"method": "r²SCAN", "program": "dft", "energy_above_hull_meV_per_atom": 59, "magnetic_order": "none"}, "notes_on_the_results": {"notes": ["With the transitions between bands, the lowest plasmon lies at 9.84 eV, where the mean ε₁ rises through zero and ε₂, with the free electrons' part, is 0.57.", "The mean ε₂ of the transitions between bands is already over 1 at 0.3 eV, the lowest energy that is looked at, so no onset is given. A clear window, in which it stays under 1 just above the plasmon, is looked for only where the plasmon lies under 5 eV.", "The absorption of a small sphere of it in water has no strong, clear peak between 0.5 and 5 eV, but rises to 125 μm² per μm³ by 5 eV. The sphere's plasmon needs ε₁ near −3.5 and a small ε₂.", "From 0.41 eV to 0.52 eV, ε₁ is negative for one polarisation and positive for another. But to count as hyperbolic it has to be larger in size than ε₂ in both, and no such range is 0.05 eV wide. Within that stretch it comes nearest at 0.46 eV, where ε is −12 + 122i across c and 5.5 + 131i along c."]}, "run_times": {"this_property": ["r²SCAN single point with independent-particle optics (8 atoms, 216 k-points, 191 bands, k·p interpolation between the k-points): 2.0 min on 4 vCPUs (AMD EPYC)."]}}